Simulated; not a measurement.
{"property": "formation energy and charge levels of a defect in a 2D semiconductor or insulator", "host": "monolayer ZrSe₂ (1T)", "formula": "ZrSe2", "defect": "Te on a site of Se beside a vacancy on a site of Se in the same plane of atoms", "symbol": "Te_Se–v_Se", "series": ["Atoms on a site of Se, beside a vacancy on a site of Se in the same plane of atoms, in monolayer ZrSe₂, with what is put in changing", "Monolayers with Te on the site of an anion beside a vacancy on the site of an anion in the same plane of atoms, with the host changing"], "method": "Plane-wave PAW DFT in our DFT code, on a free-standing monolayer that repeats only in its plane, with no symmetry and no vibrations. r²SCAN+rVV10 made 61 rough relaxations in a cell of 36 sites at one k-point, from different sites, remade bonds, random moves and net spins, and from the lowest neutral shapes among 120 relaxations in a learned potential. The search had no starts from the learned potential PET-MAD. In 3,051 other cases its starts gave a neutral form over 0.1 eV (4% of a typical gap) below the other first starts' in 1.0%, and such a form of another defect in 2.4%. That test covered only neutral states. r²SCAN+rVV10 relaxed the lowest few at each charge in the main cell of 108 sites at Γ, and HSE06, which has no dispersion here, relaxed the lowest few of those, and each charge's shape at the next. r²SCAN+rVV10 also tried HSE06's lowest. rev-vdW-DF2 relaxed only r²SCAN+rVV10's lowest, or failing that HSE06's. Each of these three functionals has its own lattice, which is held. Forces were brought under 0.025 eV/Å. The charges from −2 to +2 were tried. The screened hybrid is a single point on HSE06's structure. It is r²SCAN with a share of exact exchange that follows the sheet's calculated screening, from 7% at short range to 100% at long range. Spin–orbit coupling is only in the values that name it, which are single points with any moment along the normal. Each listed charge's lowest state in the main cell was tested by our DFT code's search for lower electronic states. A charged cell is corrected to a lone defect by our own form of the dielectric-slab correction (after Komsa and others, Phys. Rev. X 4, 031044), with r²SCAN+rVV10's static polarisabilities and the far atoms' potentials. VASP 6.6.1 repeated r²SCAN+rVV10's structures as single points.", "lab_check_and_known_error": "This kind missed its lab check for levels, sites and ionisation energies, and passed it for the type of doping. The levels were measured by tunnelling in Mo and W dichalcogenides on substrates, while these sheets are free, and are themselves uncertain by 0.1 to 0.35 eV. With spin–orbit shifts added, HSE06's one-electron levels missed 21 measured depths by 0.30 eV on average (14% of the gap, against a mark of 10%), mostly by being shallower, and ordered 87% of clearly different pairs rightly. Its charge transition levels missed 12 by 0.29 eV (15%), the screened hybrid's by 0.27 (14%), and both ordered only 55% rightly. HSE06 had the measured type of doping in 24 of 26 cases, and the site, shape or spin in 10 of 14, some of them measured on thicker crystals, and two hosts' ionisation energies missed by 3% on average. Before doubtful measurements were set aside those were 25 of 29, 10 of 15 and, for three hosts, 6%. No formation energy was checked against a measurement. In r²SCAN+rVV10, and mostly in Mo and W dichalcogenides, a cell about twice as large moved formation energies and levels by 0.02 eV on average (under 1% of the mean energy or gap), though a shallow carrier's can move by 0.2. In that functional VASP repeated 49 formation energies to 0.02 eV on average (0.7% of their mean size), and 99 levels to under 0.01 eV (0.3% of the gap). In 59 cases from across this kind, a search with three times the starts found an HSE06 state that was over 0.1 eV lower (4% of a typical gap) at 10 of 195 charges, by up to 0.85 eV, though at none in a Mo or W dichalcogenide.", "definitions": "A defect counts as named while its guests stay near their sites and no other atom leaves its own by most of a bond. Other defects of the same atoms, such as swaps, weren't searched in full. Charge transition levels are thermodynamic, between the lowest shapes and spins found at each charge, and include the weakly screened energy of charging a sheet in vacuum. Of the band gaps, only the screened hybrid's and G₀W₀'s have that energy too, so a level just beyond another method's edge (a negative depth) can be inside a free sheet's gap. The screened hybrid's depths can be a few tenths of an eV too large, as its gap is mostly wider than G₀W₀'s and lacks spin–orbit coupling. A substrate or a dielectric would narrow the gap, and make donors and acceptors shallower. A carrier spreads over the cell if its mean weight on the outer half of the atoms is over 60% of that on all. A charge that is only such a carrier isn't counted, and a method that doesn't hold a charge has no value for its levels. A defect that is positive at mid-gap acts as a donor, and one that is negative as an acceptor, while a neutral one may still be a deep trap. There two charges are given where a level lies within 0.1 eV, and a neutral defect's spread carrier counts as given up. The screening length is 2π times the in-plane polarisability. One-electron levels are Kohn–Sham eigenvalues above that method's valence band, aligned by the far atoms with no charge correction. They're among the ten bands on either side of the last filled one, less those that spread over the cell. Without spin or spin–orbit coupling each holds two electrons. HSE06's solid reservoirs have r²SCAN+rVV10's cells, which are scaled to its own minimum unless they hold layers, chains or molecules. In a limit that is rich in one of the host's elements, the monolayer sets the other's, and no further compound is considered. A method in which the monolayer is unstable against its elements has no such limits. Heights count from the bent sheet, and nearest atoms are in Å from the defect's middle, with z along the normal. Moments are Hirshfeld's. A small v is a vacancy.", "notes": ["Te_Se–v_Se(0) has another spin within 0.05 eV in HSE06, so its spin is undecided.", "At the charge -1, r²SCAN+rVV10 didn't hold a further electron at the defect.", "At the charge -2, r²SCAN+rVV10 didn't hold a further electron at the defect."], "host_values": {"lattice_constants_Å": {"HSE06": [3.792], "r²SCAN+rVV10": [3.793], "rev-vdW-DF2": [3.777]}, "bonds_in_HSE06_Å": {"Zr–Se": [2.69]}, "band_gap_eV": {"HSE06": 1.21, "screened hybrid": 1.82, "r²SCAN+rVV10": 0.84, "rev-vdW-DF2": 0.46, "r²SCAN+rVV10 with spin–orbit coupling": 0.69, "G₀W₀ from r²SCAN, on HSE06's structure": 1.74}, "valence_band_from_the_vacuum_eV": {"HSE06": -6.18, "screened hybrid": -6.5, "r²SCAN+rVV10": -5.99, "rev-vdW-DF2": -5.76, "r²SCAN+rVV10 with spin–orbit coupling": -5.83}, "static_screening_length_in_r²SCAN+rVV10_Å": 169.1, "carriers_trapped_by_the_perfect_sheet": {"about": "In the same cells and methods, the sheet with no defect was searched for a pair of holes or of electrons that traps itself, from joined atoms and broken bonds, and in HSE06 for a single carrier, from a few distortions. A positive depth means that they are lower trapped than in the band, and a negative one that the state is metastable. No barrier to trapping was calculated, and none of this was checked against a measurement.", "states": [{"carriers": "two holes", "structure_in_HSE06": "Of the host's atoms, these have drawn together: Se–Se from 3.79 to 2.39 Å. Of the host's atoms, these have drawn apart: Se–Zr from 2.69 to 3.69 Å (×2). The sheet bends by 0.3 Å across the cell.", "transition": "(+2/0)", "above_the_valence_band_eV": {"HSE06": -0.48, "screened hybrid": -0.25, "r²SCAN+rVV10": -0.73}}]}, "formation_energy_eV_per_formula_unit": {"HSE06": -4.71, "r²SCAN+rVV10": -4.49, "rev-vdW-DF2": -3.9}}, "formation_energy_when_neutral_eV": {"caution": "Some of these results are doubtful; see the notes after them.", "from solid Te (P3_121) and solid Se (P3_121)": {"HSE06": 3.67, "r²SCAN+rVV10": 3.62, "rev-vdW-DF2": 2.97, "r²SCAN+rVV10 in VASP": 3.61}, "on the two limits": "They are lower bounds, since a guest's own compounds with the host's elements may form first, which can raise them by several eV.", "Zr-rich, with Te from solid Te (P3_121)": {"HSE06": -1.04, "r²SCAN+rVV10": -0.87, "rev-vdW-DF2": -0.93}, "Se-rich, with Te from solid Te (P3_121)": {"HSE06": 3.67, "r²SCAN+rVV10": 3.62, "rev-vdW-DF2": 2.97}, "notes_on_the_results": {"caution": ["A carrier spreads over the cell, so this value depends on the cell's size. In r²SCAN+rVV10 it moves by +0.25 eV from Γ to the zone's boundary."]}}, "energy_to_part_it_into_its_two_neutral_defects_eV": {"HSE06": 0.01, "r²SCAN+rVV10": 0.02, "rev-vdW-DF2": 0.0}, "charge_with_the_Fermi_level_at_mid_gap": {"HSE06": "+2", "screened hybrid": "+2", "r²SCAN+rVV10": "+2 or +1", "rev-vdW-DF2": "+1"}, "charges_stable_within_the_gap": {"HSE06": [2, 1, 0], "screened hybrid": [2, 1, 0]}, "charge_transition_levels": [{"transition": "(+2/+1)", "caution": "Some of these results are doubtful; see the notes after them.", "from_the_vacuum_eV": {"HSE06": -5.41, "screened hybrid": -5.43, "r²SCAN+rVV10": -5.55, "rev-vdW-DF2": -5.7, "r²SCAN+rVV10 with spin–orbit coupling": -5.54, "r²SCAN+rVV10 in VASP": -5.55}, "above_the_valence_band_eV": {"HSE06": 0.77, "screened hybrid": 1.07, "r²SCAN+rVV10": 0.44, "rev-vdW-DF2": 0.06, "r²SCAN+rVV10 with spin–orbit coupling": 0.29}, "below_the_conduction_band_eV": {"HSE06": 0.44, "screened hybrid": 0.76, "r²SCAN+rVV10": 0.4, "rev-vdW-DF2": 0.4, "r²SCAN+rVV10 with spin–orbit coupling": 0.4}, "notes_on_the_results": {"caution": ["A carrier spreads over the cell, so this is a shallow, band-like level whose depth is mostly set by the cell's size, above all in the screened hybrid. In r²SCAN+rVV10 it moves by +0.07 eV from Γ to the zone's boundary."]}}, {"transition": "(+1/0)", "caution": "Some of these results are doubtful; see the notes after them.", "from_the_vacuum_eV": {"HSE06": -5.16, "screened hybrid": -5.19, "r²SCAN+rVV10": -5.3, "rev-vdW-DF2": -5.44, "r²SCAN+rVV10 with spin–orbit coupling": -5.29, "r²SCAN+rVV10 in VASP": -5.3}, "above_the_valence_band_eV": {"HSE06": 1.02, "screened hybrid": 1.31, "r²SCAN+rVV10": 0.69, "rev-vdW-DF2": 0.32, "r²SCAN+rVV10 with spin–orbit coupling": 0.54}, "below_the_conduction_band_eV": {"HSE06": 0.19, "screened hybrid": 0.51, "r²SCAN+rVV10": 0.15, "rev-vdW-DF2": 0.14, "r²SCAN+rVV10 with spin–orbit coupling": 0.15}, "notes_on_the_results": {"caution": ["A carrier spreads over the cell, so this is a shallow, band-like level whose depth is mostly set by the cell's size, above all in the screened hybrid. In r²SCAN+rVV10 it moves by +0.02 eV from Γ to the zone's boundary."]}}], "agreement_of_the_methods": "HSE06, r²SCAN+rVV10 and rev-vdW-DF2 agree on the sign of the formation energy from the elements, and span 0.70 eV, or 19% of the largest. HSE06, screened hybrid, r²SCAN+rVV10 and rev-vdW-DF2 disagree on its charge at mid-gap, though a level lies close to there. From the vacuum, the 4 functionals' (+2/+1) levels span 0.29 eV, or 24% of HSE06's gap. From the vacuum, the 4 functionals' (+1/0) levels span 0.28 eV, or 23% of HSE06's gap.", "states": [{"charge": 2, "method": "HSE06", "net_spin_μB": 0, "structure": "One Te lies 0.24 Å outwards and 0.17 Å sideways from a site of Se, with 3 Zr at 2.85, 2.92 and 2.96 Å. A site of Se is empty, and around it Zr–Zr is 4.35 and 4.39 (×2) Å, against 3.79 Å in the perfect sheet. The two sites are 3.79 Å apart, in one plane of atoms. The sheet bends by 0.2 Å across the cell.", "Bader_charges_e": ["Te -0.86"], "one_electron_levels_in_the_gap_eV": {"HSE06": [], "r²SCAN+rVV10 with spin–orbit coupling": []}, "charge_correction_eV": 1.63, "nearest_atoms": ["Te 0.89 -1.58 1.68", "Zr 1.06 -4.02 0.01", "Zr 2.94 -0.59 -0.16", "Zr -0.92 -0.93 -0.42", "Zr 1.31 2.85 -0.44", "Zr -3.09 2.84 -0.47", "Se -2.75 -1.65 1.34", "Se -2.78 4.74 1.33", "Se 1.00 4.75 1.34", "Se -4.58 1.62 1.32", "Se 2.82 1.66 1.36", "Se 4.77 -1.67 1.48", "Se 2.93 -4.97 1.58", "Se -0.92 -4.97 1.55", "Se 2.87 -2.84 -1.59", "Se 0.95 0.50 -1.65", "Se -0.88 3.71 -1.70", "Se -2.74 0.51 -1.71", "Se -0.87 -3.03 -1.75"]}, {"charge": 1, "method": "HSE06", "net_spin_μB": 1, "structure": "One Te lies 0.24 Å outwards and 0.15 Å sideways from a site of Se, with 3 Zr at 2.85, 2.92 and 2.96 Å. A site of Se is empty, and around it Zr–Zr is 4.36 and 4.41 (×2) Å, against 3.79 Å in the perfect sheet. The two sites are 3.80 Å apart, in one plane of atoms. The sheet bends by 0.2 Å across the cell.", "Bader_charges_e": ["Te -0.88"], "electrons_spread_over_the_cell": 1, "one_electron_levels_in_the_gap_eV": {"HSE06": [], "r²SCAN+rVV10 with spin–orbit coupling": []}, "charge_correction_eV": 0.44, "nearest_atoms": ["Te 0.90 -1.59 1.70", "Zr 1.06 -4.02 0.02", "Zr 2.94 -0.59 -0.13", "Zr -0.93 -0.93 -0.38", "Zr -3.09 2.85 -0.43", "Zr 1.31 2.86 -0.42", "Se -2.75 -1.65 1.38", "Se -2.79 4.76 1.36", "Se -4.60 1.63 1.35", "Se 1.00 4.77 1.36", "Se 2.83 1.67 1.37", "Se 4.77 -1.67 1.50", "Se 2.92 -4.97 1.59", "Se -0.92 -4.98 1.56", "Se 2.87 -2.83 -1.58", "Se 0.95 0.50 -1.62", "Se -0.89 3.71 -1.66", "Se -2.75 0.51 -1.67", "Se -0.88 -3.02 -1.73"]}, {"charge": 0, "method": "HSE06", "net_spin_μB": 2, "structure": "One Te lies 0.25 Å outwards and 0.14 Å sideways from a site of Se, with 3 Zr at 2.84, 2.92 and 2.97 Å. A site of Se is empty, and around it Zr–Zr is 4.37 and 4.40 (×2) Å, against 3.79 Å in the perfect sheet. The two sites are 3.79 Å apart, in one plane of atoms. The sheet bends by 0.2 Å across the cell.", "largest_moments_μB": ["Zr 0.08", "Zr 0.08", "Zr 0.07", "Zr 0.07", "Zr 0.07", "Zr 0.06", "Zr 0.06"], "Bader_charges_e": ["Te -0.90"], "electrons_spread_over_the_cell": 2, "one_electron_levels_in_the_gap_eV": {"HSE06": [], "r²SCAN+rVV10 with spin–orbit coupling": []}, "nearest_atoms": ["Te 0.90 -1.59 1.72", "Zr 1.06 -4.03 0.03", "Zr 2.94 -0.59 -0.12", "Zr -0.92 -0.93 -0.36", "Zr -3.10 2.86 -0.41", "Zr 1.31 2.86 -0.40", "Se -2.76 -1.66 1.39", "Se -2.79 4.77 1.37", "Se -4.60 1.64 1.36", "Se 1.00 4.77 1.37", "Se 2.83 1.67 1.38", "Se 4.78 -1.67 1.51", "Se 2.93 -4.97 1.60", "Se -0.92 -4.99 1.57", "Se 0.94 0.50 -1.60", "Se 2.87 -2.83 -1.57", "Se -0.89 3.71 -1.66", "Se -2.75 0.52 -1.65", "Se -0.88 -3.02 -1.72"], "next_states_found": [{"higher_by_eV": {"HSE06": 0.0}, "net_spin_μB": 0, "structure": "One Te lies 0.24 Å outwards and 0.15 Å sideways from a site of Se, with 3 Zr at 2.84, 2.92 and 2.96 Å. A site of Se is empty, and around it Zr–Zr is 4.37 and 4.41 (×2) Å, against 3.79 Å in the perfect sheet. The two sites are 3.79 Å apart, in one plane of atoms. The sheet bends by 0.2 Å across the cell."}]}], "run_times": ["r²SCAN+rVV10 single point in our DFT code (36 atoms): 15 s on 4 vCPUs (AMD EPYC).", "r²SCAN+rVV10 rough relaxations of the search, up to eight in turn, in our DFT code, 13 runs (35 atoms): 45 to 913 s each on 4 vCPUs (AMD EPYC 9755).", "relaxations with a learned potential, and not DFT (35 atoms): 2 s on one shared H100.", "r²SCAN+rVV10 single point in our DFT code, 5 runs (107 to 108 atoms): 42 to 253 s each on 16 vCPUs (AMD EPYC, AMD EPYC 9755).", "r²SCAN+rVV10 relaxation in our DFT code, 6 runs (107 atoms): 160 to 642 s each on 16 vCPUs (AMD EPYC 9755).", "HSE06 single point in our DFT code (108 atoms): 16 s on one H200.", "HSE06 relaxation in our DFT code, 4 runs (107 atoms): 13 to 25 s each on one H100.", "HSE06 search for a lower electronic state in our DFT code, 4 runs (107 atoms): 45 to 167 s each on one H100.", "r²SCAN+rVV10 search for a lower electronic state in our DFT code, 4 runs (107 atoms): 444 to 1,875 s each on 16 vCPUs (AMD EPYC 9755).", "screened hybrid single point in our DFT code (108 atoms): 32 s on one H200.", "screened hybrid single point with a search for a lower electronic state in our DFT code, 3 runs (107 atoms): 49 to 157 s each on one H100.", "rev-vdW-DF2 single point in our DFT code (108 atoms): 57 s on 16 vCPUs (AMD EPYC).", "rev-vdW-DF2 relaxation with a search for a lower electronic state in our DFT code, 3 runs (107 atoms): 147 to 419 s each on 16 vCPUs (AMD EPYC 9755).", "r²SCAN+rVV10 spin–orbit single point in our DFT code (108 atoms): 15 s on one H200.", "r²SCAN+rVV10 spin–orbit single point with a search for a lower electronic state in our DFT code, 3 runs (107 atoms): 25 to 47 s each on one H100."]}